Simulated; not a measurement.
{"formula": "VHBr4", "space_group": "C2/c", "property": "relaxed structure and formation energy", "method": {"name": "r²SCAN+U+rVV10 (U = 1 eV on V)", "program": "dft", "known_error": "On oxides and halides with a U in our tests, it missed measured formation enthalpies by 0.03 eV per atom and volumes by 2% on average. Its competing phases and elements may have used any of our builds. Put on one zero, their energies agreed within 0.13 meV per atom in nine of ten, but about one magnetic run in fifty ended in another state."}, "notes": ["A learned potential took the relaxation's first steps, and DFT finished it. No distortion of lower symmetry was looked for, except any that an order of spins or orbitals brings, so the crystal may be unstable against one.", "The hull is built from a list of measured and predicted phases of these elements, in the same method. Most of those were relaxed by a learned potential and then loosely by DFT, which in a few left the potential's cell as it was.", "The energies of the metals with a U, and of O₂, F₂ and Cl₂, each have a shift that is fitted to measured formation enthalpies.", "A label such as Br1 counts that element's sites, in the structure's order.", "The formation energy is relative to V's fitted energy, H₂ molecules and solid Br₂.", "Our list of phases has no other structure of this formula, so none was compared.", "In our tests on five chlorides and bromides, the gap in r²SCAN with a U was up to 1.5 eV too narrow.", "r²SCAN+U+rVV10 can choose the wrong magnetic order, or give one to a crystal that really has none."], "caution": "Some of these results are doubtful; see the notes after them.", "values": {"formation_energy_eV_per_atom": -0.735, "energy_above_hull_meV_per_atom": 52, "band_gap_eV": 1.2, "gap_is_direct": false, "least_direct_gap_eV": 1.25, "density_g_per_cm3": 3.58, "volume_Å3_per_atom": 28.73, "magnetic_order": "ferromagnetic", "kind_of_order_is_decided_in_this_method": false, "net_moment_μB_per_formula_unit": 2.0, "dimensions_of_bonding": 2, "is_polar": false, "nearest_neighbours_Å": {"H–Br": 1.71, "V–Br": 2.51}, "neighbours": {"V": "6 Br (2 at 2.51, 2 at 2.55 and 2 at 2.57 Å) [VBr₆ octahedron, angles 86 to 93°]", "H": "2 Br at 1.71 Å (173° apart)", "Br1": "2 V at 2.51 and 2.57 Å (94° apart)", "Br2": "1 H at 1.71 Å and 1 V at 2.55 Å"}, "shortest_distances_of_other_pairs_Å": {"V–V": 3.71}, "lowest_mixture_of_other_formulas": [{"formula": "VBr3", "space_group": "P-1", "share_of_atoms": 0.667, "formation_energy_eV_per_atom": -1.048, "structure_is_by_analogy": true}, {"formula": "HBr", "space_group": "Cmc2_1", "share_of_atoms": 0.333, "formation_energy_eV_per_atom": -0.264, "structure_is_from": "the Materials Project"}], "energy_above_that_mixture_meV_per_atom": 52}, "structure": {"cell": {"a": 5.945, "b": 17.84, "c": 6.507, "beta": 92.38}, "sites": [["V", "4e", 0, 0.0499, 0.25], ["H", "4e", 0, 0.647, 0.25], ["Br", "8f", 0.238, 0.0488, 0.5889], ["Br", "8f", 0.251, 0.1528, 0.1108]], "relaxed_in": "r²SCAN+U+rVV10 (U = 1 eV on V)", "before_relaxation": {"source": "a calculated one from the Alexandria database", "space_group": "C2/c", "cell": {"a": 6.122, "b": 18.545, "c": 6.572, "beta": 93.46}, "sites": [["V", "4e", 0, 0.0494, 0.25], ["H", "4e", 0, 0.6431, 0.25], ["Br", "8f", 0.229, 0.0457, 0.5857], ["Br", "8f", 0.2475, 0.1499, 0.1223]]}}, "notes_on_the_results": {"notes": ["Through its 6 Br, V shares edges with 2 V.", "The strongest bonds, judged by their lengths, form layers, and the shortest contact between those is Br–Br at 3.76 Å.", "The magnetic order is undecided, since the lowest states are too close to rank with confidence.", "Occupations of the d shells' natural orbitals, out of 1 for each spin, with U = 1 eV on V: V, majority 0.99 × 2, 0.38, 0.27, 0.17 and minority 0.25, 0.23, 0.09, 0.06, 0.05.", "The electrons with a U may settle in several states, and this is the lowest that a search found in this cell.", "The band gap is indirect, from a point near k = (0.26, 0.15, 0.36) to a point near k = (0.4, 0.07, −0.13). Both edges of the gap belong to the majority spin. The least direct gap within one spin lies at a point near k = (0.28, 0.16, 0.4). Here k is in the reciprocal axes of the conventional cell."]}, "run_times": {"relaxation_and_ground_state": ["The learned potential PET-OMat, first guess at the structure, which DFT may not use (12 atoms): 13 s on 4 vCPUs (AMD EPYC).", "r²SCAN+U+rVV10 single point, 8 runs (12 atoms): from 12 s (24 k-points, spin-polarised, light settings) to 54 s (40 k-points, spin-polarised, light settings) on 4 vCPUs (Intel Xeon), summing to 3.9 min.", "r²SCAN+U+rVV10 single point, 11 runs (spin-polarised, light settings): from 5 s (24 atoms, 18 k-points) to 26 s (48 atoms, 12 k-points) on 16 vCPUs, summing to 2.5 min.", "r²SCAN+U+rVV10 search for the lowest filling of the orbitals, 2 runs (12 atoms, spin-polarised, light settings): 51 s (10 k-points) and 3.6 min (12 k-points) on 4 vCPUs (Intel Xeon).", "r²SCAN+U+rVV10 relaxation, 5 runs (spin-polarised): from 11 s (12 atoms, 36 k-points, 2 steps) to 48 s (24 atoms, 72 k-points, 2 steps) on 16 vCPUs, summing to 2.0 min.", "r²SCAN+U+rVV10 single point with band energies, 2 runs (12 atoms, 144 k-points, spin-polarised): 20 s (bands at 31 k-points) and 39 s (bands at 67 k-points) on 16 vCPUs (Intel Xeon).", "Together these used 2.0 vCPU-hours."]}}